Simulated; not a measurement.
{"material": "amorphous Al₀.₅Ta₀.₅O₁.₂₂N₀.₅₂ on 4H-SiC", "family": "amorphous insulators on GaN and silicon carbide", "design": {"channel": "4H-SiC", "host": "Al", "guest": "Ta", "share": 0.5, "nitrogen": 0.3}, "what": "one cell of amorphous Al₀.₅Ta₀.₅O₁.₂₂N₀.₅₂", "formula": "Al21Ta21N22O51", "method": "Quenched from the melt with the learned potential PET-MAD, which also gave the vibrations, and relaxed with its cell in r²SCAN (our DFT code). The gap with vibrations is from one snapshot, so its difference from the gap at rest is noisy. A gap is at Γ. It passes over one filled level for every 20 anions, and up to as many empty ones that are spread over fewer than ten atoms. The optical permittivity is from r²SCAN in VASP.", "check_against_measurements": {"summary": "Barriers for holes were compared with 18 photoemission values from three groups, mostly of simple oxides on GaN. A change of insulator within one group's values was 0.63 eV off, against 1.03 eV for predicting no change, but among the metal oxides alone it was hardly better than predicting no change. Barriers for electrons failed the same check (1.6 eV off, no better than no change), and oxynitrides, the interface's own dipole and the other properties are unchecked.", "properties": {"barrier for holes": {"bar": "missed, with an error in a change of 0.63 eV, where 0.5 was allowed and predicting no change gives 1.03", "least_change_taken_as_resolved": "0.65 eV"}}, "failed": {"barrier for electrons": "an error in a change of 1.63 eV, against a bar of 0.50 and 1.60 for predicting no change"}}, "known_limit": "Against 12 measured cases on GaN and SiC, ten of this method's conduction edges were within about 0.8 eV, as often high as low. MgO's was about 3 eV too low, and that of an oxide of Al and Ti 1.5 eV too high. So a change in the barrier for electrons between insulators was no better than predicting none.", "caveats": ["By our own rule, a cell is partly crystallised if its cations' strongest Bragg peak is over half a perfect crystal's. Glassy ones have 0.15 to 0.4 of it, and some lie between.", "The hybrid's gaps of these glasses can miss those of real films by about 2 eV either way. Silica's is 9.9 eV against a measured 8.9 (Afanas'ev and Stesmans, 2000), and MgO's barriers on GaN are 2.3 eV for holes and 0.1 for electrons, against a measured 1.2 and 2.8 (Supardan and colleagues, 2019)."], "quench_ps": 14.1, "partly_crystallised": false, "density_g_cm3": 5.869, "optical_permittivity_zz": 4.163, "gap_ev": {"r2scan": 2.634, "hse06": 3.437, "dielectric_dependent_pbe0": 4.114, "dielectric_dependent_pbe0_with_vibrations": 3.881}, "cations": {"Al": {"anions_around": 4.143, "median_bond_angstrom": 1.813}, "Ta": {"anions_around": 5.524, "median_bond_angstrom": 1.997}}, "largest_force_left_ev_angstrom": 0.039, "structure_from_learned_potential": {"lattice_angstrom": [[11.555, 0.0, 0.0], [0.0, 11.555, 0.0], [0.0, 0.0, 11.555]], "sites_fractional": [["Al", 0.0046, 0.5904, 0.4796], ["O", 0.8105, 0.0901, 0.4267], ["O", 0.8442, 0.6214, 0.4637], ["O", 0.7072, 0.6076, 0.9839], ["N", 0.0184, 0.0972, 0.3264], ["O", 0.2024, 0.2734, 0.7739], ["Al", 0.0507, 0.579, 0.9689], ["Al", 0.1982, 0.8655, 0.2478], ["N", 0.4404, 0.9709, 0.7253], ["Ta", 0.9907, 0.3073, 0.5761], ["N", 0.3917, 0.5948, 0.7566], ["O", 0.4225, 0.9321, 0.4648], ["Ta", 0.5381, 0.3575, 0.9589], ["Ta", 0.7522, 0.1132, 0.5759], ["O", 0.2871, 0.2189, 0.3345], ["O", 0.5813, 0.4796, 0.8439], ["O", 0.9981, 0.6101, 0.8282], ["Ta", 0.3857, 0.9722, 0.1097], ["O", 0.0044, 0.7029, 0.5882], ["O", 0.6168, 0.2156, 0.5481], ["Ta", 0.5832, 0.7139, 0.0176], ["Al", 0.0468, 0.317, 0.0956], ["N", 0.9778, 0.4614, 0.0552], ["O", 0.2486, 0.699, 0.2094], ["Al", 0.5145, 0.2023, 0.1441], ["Al", 0.7314, 0.4946, 0.8847], ["O", 0.7373, 0.0628, 0.0073], ["N", 0.1343, 0.2442, 0.9798], ["O", 0.0336, 0.1421, 0.68], ["N", 0.3389, 0.4238, 0.5982], ["O", 0.3341, 0.4635, 0.218], ["N", 0.9038, 0.2575, 0.1526], ["O", 0.6181, 0.0038, 0.582], ["O", 0.1724, 0.5898, 0.4706], ["Ta", 0.2982, 0.2283, 0.9189], ["Ta", 0.5506, 0.6197, 0.736], ["O", 0.8973, 0.1608, 0.8804], ["N", 0.9877, 0.4686, 0.5854], ["O", 0.1724, 0.5933, 0.7073], ["Al", 0.9391, 0.4979, 0.7344], ["Al", 0.3352, 0.5333, 0.897], ["O", 0.2835, 0.8177, 0.8735], ["Ta", 0.2902, 0.5802, 0.6009], ["N", 0.7385, 0.3484, 0.955], ["N", 0.1529, 0.2558, 0.527], ["N", 0.54, 0.7464, 0.8596], ["Ta", 0.5005, 0.1195, 0.672], ["Al", 0.512, 0.5214, 0.4529], ["O", 0.6645, 0.8108, 0.4478], ["O", 0.6008, 0.543, 0.5856], ["Al", 0.4572, 0.509, 0.1477], ["Al", 0.1036, 0.0012, 0.6916], ["Ta", 0.4126, 0.8177, 0.7522], ["Ta", 0.7063, 0.6708, 0.5179], ["O", 0.1443, 0.0456, 0.8367], ["Al", 0.5532, 0.8768, 0.5314], ["N", 0.4029, 0.2078, 0.7703], ["O", 0.9855, 0.3544, 0.7789], ["Ta", 0.3933, 0.0906, 0.3809], ["Ta", 0.0469, 0.2128, 0.8335], ["Al", 0.2805, 0.8787, 0.5156], ["O", 0.3326, 0.0539, 0.9666], ["Al", 0.2975, 0.3185, 0.2119], ["O", 0.207, 0.5983, 0.9591], ["O", 0.8393, 0.248, 0.6106], ["O", 0.4192, 0.5959, 0.0158], ["O", 0.7205, 0.2871, 0.334], ["N", 0.3666, 0.3803, 0.9308], ["O", 0.7942, 0.5188, 0.7558], ["N", 0.4311, 0.8145, 0.08], ["N", 0.9675, 0.3085, 0.4029], ["O", 0.6696, 0.8352, 0.0727], ["N", 0.2103, 0.8856, 0.0736], ["N", 0.5408, 0.375, 0.1186], ["O", 0.3873, 0.6147, 0.4442], ["O", 0.5, 0.3884, 0.3973], ["Ta", 0.9334, 0.6015, 0.1851], ["N", 0.5168, 0.1622, 0.3067], ["O", 0.3009, 0.771, 0.6238], ["Ta", 0.115, 0.2252, 0.3663], ["Ta", 0.7382, 0.1803, 0.9028], ["O", 0.5588, 0.1979, 0.9741], ["O", 0.5643, 0.6176, 0.1701], ["O", 0.6312, 0.5888, 0.3811], ["Ta", 0.8619, 0.2188, 0.3082], ["O", 0.3613, 0.2199, 0.1088], ["O", 0.9242, 0.8832, 0.4652], ["O", 0.6627, 0.149, 0.7606], ["O", 0.1413, 0.3167, 0.218], ["O", 0.8094, 0.697, 0.2271], ["N", 0.3943, 0.1586, 0.5414], ["O", 0.2296, 0.8062, 0.3911], ["O", 0.0155, 0.5857, 0.3194], ["Al", 0.2201, 0.9515, 0.9258], ["Al", 0.8322, 0.3836, 0.0847], ["O", 0.0182, 0.6853, 0.075], ["N", 0.0302, 0.862, 0.7328], ["Ta", 0.9029, 0.8456, 0.625], ["N", 0.5314, 0.753, 0.6325], ["Al", 0.0731, 0.7065, 0.7254], ["O", 0.8008, 0.9866, 0.2245], ["Al", 0.6906, 0.975, 0.1189], ["Al", 0.2602, 0.6556, 0.3613], ["Ta", 0.931, 0.9562, 0.3204], ["Al", 0.5859, 0.2705, 0.4064], ["N", 0.3135, 0.9879, 0.2589], ["O", 0.1928, 0.9843, 0.5728], ["O", 0.7912, 0.4873, 0.1898], ["O", 0.8384, 0.9959, 0.6554], ["Al", 0.6949, 0.5955, 0.2451], ["O", 0.5415, 0.0361, 0.1266], ["O", 0.0449, 0.8695, 0.2515], ["Ta", 0.2834, 0.738, 0.0503], ["Ta", 0.2968, 0.2717, 0.6281], ["O", 0.7779, 0.7457, 0.6561]]}, "structure_after_r2scan": {"lattice_angstrom": [[11.732, 0.123, 0.036], [0.123, 11.536, 0.192], [0.036, 0.192, 11.483]], "sites_fractional": [["Al", 0.0055, 0.5915, 0.4806], ["O", 0.8061, 0.0911, 0.4206], ["O", 0.8459, 0.6268, 0.4647], ["O", 0.7028, 0.6043, 0.9796], ["N", 0.0144, 0.1025, 0.3275], ["O", 0.2019, 0.263, 0.7737], ["Al", 0.0538, 0.5795, 0.9713], ["Al", 0.1994, 0.8763, 0.248], ["N", 0.4399, 0.973, 0.7242], ["Ta", 0.9916, 0.307, 0.5782], ["N", 0.3912, 0.595, 0.7562], ["O", 0.4217, 0.9353, 0.4669], ["Ta", 0.5377, 0.3543, 0.9561], ["Ta", 0.7504, 0.1156, 0.5727], ["O", 0.2838, 0.217, 0.3348], ["O", 0.5834, 0.4771, 0.8407], ["O", 0.0002, 0.6065, 0.829], ["Ta", 0.3892, 0.9719, 0.1095], ["O", 0.0006, 0.7006, 0.5902], ["O", 0.6153, 0.2196, 0.5462], ["Ta", 0.5808, 0.711, 0.0166], ["Al", 0.0451, 0.3136, 0.0941], ["N", 0.9769, 0.4605, 0.0544], ["O", 0.2525, 0.6963, 0.2154], ["Al", 0.5142, 0.1978, 0.144], ["Al", 0.7302, 0.4917, 0.8827], ["O", 0.7375, 0.0609, 0.0104], ["N", 0.1343, 0.2412, 0.9795], ["O", 0.0316, 0.1424, 0.681], ["N", 0.3316, 0.4212, 0.6011], ["O", 0.335, 0.4538, 0.2113], ["N", 0.9047, 0.2564, 0.1553], ["O", 0.6174, 0.0065, 0.5804], ["O", 0.1726, 0.5975, 0.4739], ["Ta", 0.2997, 0.2301, 0.9172], ["Ta", 0.5472, 0.6211, 0.7353], ["O", 0.897, 0.1587, 0.8831], ["N", 0.9908, 0.4677, 0.5878], ["O", 0.1747, 0.5955, 0.7115], ["Al", 0.9425, 0.4957, 0.7372], ["Al", 0.3346, 0.5353, 0.8997], ["O", 0.2851, 0.8185, 0.8786], ["Ta", 0.2907, 0.5796, 0.605], ["N", 0.739, 0.3444, 0.9569], ["N", 0.151, 0.256, 0.5257], ["N", 0.535, 0.7453, 0.8583], ["Ta", 0.5019, 0.1219, 0.6711], ["Al", 0.517, 0.5305, 0.4531], ["O", 0.6638, 0.8167, 0.4461], ["O", 0.6031, 0.5473, 0.5865], ["Al", 0.4595, 0.5015, 0.1498], ["Al", 0.1003, 0.9997, 0.691], ["Ta", 0.4094, 0.8203, 0.7525], ["Ta", 0.7085, 0.6747, 0.5169], ["O", 0.1374, 0.0377, 0.8387], ["Al", 0.554, 0.8815, 0.5313], ["N", 0.4041, 0.207, 0.7706], ["O", 0.987, 0.3482, 0.7775], ["Ta", 0.3948, 0.0938, 0.381], ["Ta", 0.0458, 0.2041, 0.8381], ["Al", 0.2808, 0.884, 0.5173], ["O", 0.3324, 0.0527, 0.9631], ["Al", 0.2944, 0.3124, 0.2066], ["O", 0.2083, 0.5999, 0.964], ["O", 0.8399, 0.2469, 0.6002], ["O", 0.4201, 0.5939, 0.016], ["O", 0.7192, 0.295, 0.3345], ["N", 0.3668, 0.3796, 0.9284], ["O", 0.7993, 0.5171, 0.7565], ["N", 0.432, 0.8111, 0.0839], ["N", 0.9701, 0.3164, 0.4011], ["O", 0.6647, 0.8318, 0.0672], ["N", 0.2158, 0.8876, 0.0794], ["N", 0.5401, 0.3667, 0.116], ["O", 0.3879, 0.6182, 0.4489], ["O", 0.5039, 0.3999, 0.3961], ["Ta", 0.9327, 0.5965, 0.1851], ["N", 0.517, 0.1666, 0.3081], ["O", 0.2999, 0.7759, 0.6274], ["Ta", 0.1114, 0.2275, 0.365], ["Ta", 0.7384, 0.1785, 0.9023], ["O", 0.5603, 0.1943, 0.971], ["O", 0.5652, 0.6079, 0.1694], ["O", 0.6344, 0.5967, 0.3805], ["Ta", 0.8622, 0.2289, 0.314], ["O", 0.3625, 0.213, 0.107], ["O", 0.9243, 0.8852, 0.464], ["O", 0.6665, 0.1492, 0.7582], ["O", 0.1412, 0.3148, 0.2125], ["O", 0.8082, 0.6927, 0.2219], ["N", 0.3956, 0.1619, 0.5408], ["O", 0.2318, 0.815, 0.3925], ["O", 0.0129, 0.5803, 0.3211], ["Al", 0.2227, 0.9514, 0.9292], ["Al", 0.8327, 0.383, 0.0841], ["O", 0.018, 0.6832, 0.0759], ["N", 0.0279, 0.8607, 0.7291], ["Ta", 0.9009, 0.8445, 0.6243], ["N", 0.5281, 0.7553, 0.63], ["Al", 0.0715, 0.7051, 0.7253], ["O", 0.7997, 0.9731, 0.2228], ["Al", 0.6899, 0.9669, 0.1195], ["Al", 0.2618, 0.6646, 0.3685], ["Ta", 0.9301, 0.96, 0.3176], ["Al", 0.5849, 0.2768, 0.4025], ["N", 0.3188, 0.9919, 0.258], ["O", 0.1935, 0.9903, 0.5737], ["O", 0.7922, 0.4839, 0.1902], ["O", 0.8361, 0.9959, 0.6525], ["Al", 0.6965, 0.593, 0.2429], ["O", 0.543, 0.0321, 0.1306], ["O", 0.0484, 0.8781, 0.2522], ["Ta", 0.2867, 0.7366, 0.0562], ["Ta", 0.2909, 0.2681, 0.6257], ["O", 0.776, 0.7472, 0.6554]]}, "run_times": ["r²SCAN and HSE06 on the channel's crystal in our DFT code (8 atoms): 8 s on 16 vCPUs (Intel Xeon).", "melt, quench and vibrations of the glass with PET-MAD, 6 runs (115 atoms): 1,092 to 2,468 s each on 4 vCPUs (AMD EPYC, Intel Xeon).", "r²SCAN relaxation of the glass in our DFT code, 6 runs (115 atoms): 115 to 683 s each on 16 vCPUs (AMD EPYC).", "levels of the glass in our DFT code, once with HSE06 and twice with dielectric-dependent PBE0, 6 runs (115 atoms): 207 to 1,092 s each on 16 vCPUs (AMD EPYC).", "melt and quench of the insulator on the channel with PET-MAD, 10 runs (288 atoms): 711 to 1,909 s each on 16 vCPUs (AMD EPYC, Intel Xeon).", "r²SCAN relaxation of the stack in our DFT code, 10 runs (384 atoms): 188 to 749 s each on 16 vCPUs (AMD EPYC, Intel Xeon)."]}